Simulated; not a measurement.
{"formula": "ZnMnSnO4", "space_group": "P4_122", "property": "altermagnetism and spin splitting", "method": {"name": "r²SCAN+U (U = 1.7 eV on Mn)", "program": "dft", "known_error": "Its classing of a given order agreed with a second analysis for all 137 antiferromagnets in our tests, and r²SCAN overstated the largest splitting by 40% in the one metal that we set against photoemission (Yang et al., arXiv:2405.12575)."}, "notes": ["The remaining notes are on the crystal's structure and ground state.", "In our tests on oxides of divalent Mn or Ni, the gap in r²SCAN with a U was mostly too narrow, by up to 1.8 eV.", "r²SCAN+U can choose the wrong magnetic order, or give one to a crystal that really has none."], "values": {"is_altermagnet": true, "largest_spin_moment_within_a_sphere_μB": 4.08, "wave_type": "d", "mean_splitting_in_the_top_1_eV_of_filled_states_eV": 0.022, "mean_splitting_in_the_bottom_1_eV_of_empty_states_eV": 0.002, "largest_splitting_in_those_filled_states_eV": 0.145, "is_clearly_below_other_sorts_of_order": true, "best_other_order_less_best_altermagnet_meV_per_magnetic_atom": 2.4}, "structure": {"cell": {"a": 6.229, "c": 8.743}, "sites": [["Zn", "4a", 0, 0.2292, 0], ["Mn", "4c", 0.2506, 0.2506, 0.375], ["Sn", "4b", 0.5, 0.2383, 0], ["O", "8d", 0.0204, 0.2562, 0.7585], ["O", "8d", 0.259, 0.4763, 0.987]], "relaxed_in": "r²SCAN+U (U = 1.7 eV on Mn)", "starting_structure": "a calculated one from the Open Quantum Materials Database"}, "ground_state": {"method": "r²SCAN+U", "program": "dft", "energy_above_hull_meV_per_atom": 0, "magnetic_order": "antiferromagnetic"}, "notes_on_the_results": {"notes": ["In the calculated order, spins are opposed in all of the Mn–Mn pairs at 3.80 Å. The real crystal's pattern can be another.", "It is an altermagnet, of d-wave type. No translation or inversion takes one spin's atoms to the other's, but a fourfold screw rotation does. So the two spins' bands are split, with a sign that changes across two surfaces through Γ. Of the orders that were searched, the best that isn't an altermagnet lies 2.4 meV per Mn higher. That compares the best order of each sort on the structure and k-points of the search's rougher runs, and so leaves out what each gains by relaxing. An order that alternates from cell to cell is no altermagnet. For each of the 5 distinct ways to double the cell, the one that is most like this order was also run, with no atom moved from this order's own relaxed structure. The lowest of those, which alternates across the (101) planes, lies 2.7 meV per Mn higher. The energy that is given for the best other order counts the lowest of the doubled cells too.", "The splittings leave out spin–orbit coupling, and are between each band and the same band of the other spin at its k-point. A mean splitting is over a mesh of 251 k-points that is skewed to keep off the planes where symmetry allows no splitting. The largest splitting found in the top 1 eV of the filled states is 0.15 eV, between −0.80 and −0.66 eV from the valence top, at a point near k = (0.36, 0.33, 0.19). Bands are paired in order of energy, which understates a splitting where they cross. Here k is in the reciprocal axes of the conventional cell."]}, "run_times": {"this_property": ["r²SCAN+U single point with band energies (28 atoms, 108 k-points, bands at 125 k-points, spin-polarised): 96 s on 16 vCPUs (AMD EPYC).", "r²SCAN+U single point (28 atoms, 64 k-points, spin-polarised): 95 s on 4 vCPUs (Intel Xeon 6975P-C).", "r²SCAN+U single point, 5 runs (56 atoms, 32 k-points, spin-polarised): 27 to 44 s each on 16 vCPUs (AMD EPYC), summing to 3.0 min.", "Together these used 81 vCPU-minutes."]}}